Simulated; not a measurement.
{"formula": "MgNiIn4", "space_group": "Cmcm", "property": "plasma frequency and Fermi velocity", "method": {"name": "r²SCAN", "program": "The DFT code and BoltzTraP2 26.3.1", "known_error": "In our tests on 28 metals, its plasma frequencies missed the measured ones by 13% in the median and were mostly too high, most of all in the magnets Fe and FeSn, at 1.7 and 2.6 times the measured."}, "notes": ["BoltzTraP2 interpolated the bands from 987 irreducible k-points. The sums over the Fermi surface are at 300 K, without spin–orbit coupling. The plasma frequency is Drude's, unscreened. All electrons are taken to have one mean free path λ, which isn't calculated. Correlations that make electrons heavier are left out."], "caution": "The crystal's structure or ground state is in some doubt; see the notes after the results.", "structure": {"cell": {"a": 4.194, "b": 15.53, "c": 7.923}, "sites": [["Mg", "4c", 0, 0.3623, 0.25], ["Ni", "4c", 0, 0.7386, 0.25], ["In", "4a", 0, 0, 0], ["In", "4c", 0, 0.5667, 0.25], ["In", "8f", 0, 0.1869, 0.0519]], "relaxed_in": "r²SCAN", "starting_structure": "a guess, made by putting other elements into another crystal's structure, and relaxing or resizing it with learned potentials"}, "values": {"plasma_frequency_eV": 5.19, "rms_fermi_velocity_1e5_m_per_s": 8.17, "resistivity_times_mean_free_path_1e-16_ohm_m2": 15.9, "lowest_plasma_frequency_eV": 4.22, "highest_plasma_frequency_eV": 6.03, "resistivity_times_mean_free_path_along_best_axis_1e-16_ohm_m2": 12.6, "resistivity_times_mean_free_path_along_worst_axis_1e-16_ohm_m2": 22.0}, "ground_state": {"method": "r²SCAN", "program": "dft", "energy_above_hull_meV_per_atom": 46, "magnetic_order": "none"}, "notes_on_the_results": {"notes": ["The plasma frequency is 6.03 eV along a, 5.17 along c and 4.22 along b, with a root mean square of 5.19. On their own k-mesh, these sums have 0.33 states per eV and atom at the Fermi level.", "The resistivity times λ is 12.6 × 10⁻¹⁶ Ω m² along a, 15.7 along c and 22.0 along b, with a harmonic mean of 15.9.", "The remaining notes are on the crystal's structure and ground state.", "Another structure of this formula, one from Alexandria in space group I4/mcm, lies 11 meV per atom below the crystal."]}, "run_times": {"this_property": ["r²SCAN single point with band energies, 7 runs (12 atoms, 192 k-points): from 16 s (bands at 64 k-points) to 45 s (bands at 987 k-points) on 16 vCPUs (Intel Xeon), summing to 3.2 min.", "BoltzTraP2, band interpolation and Boltzmann transport, 4 runs (12 atoms, 8 bands): from 8 s (64 irreducible k-points) to 13 s (987 irreducible k-points) on 4 vCPUs (Intel Xeon), summing to 39 s.", "Together these used 54 vCPU-minutes."]}}